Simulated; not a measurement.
{"formula": "ScHfCu4", "space_group": "P4/mmm", "property": "orbital make-up of the electronic states", "method": {"name": "r²SCAN, with Löwdin's projections of the states", "program": "our DFT code", "known_error": "In our tests on 61 crystals, our DFT code and VASP agreed within 0.05 eV on a centre and 1 point on a share nine times in ten, but another choice of orbitals often changes a share by 10 to 60% of itself, and typically moves a centre by 0.1 eV, or by 0.3 for an early metal's d and 0.7 for a metal's p."}, "notes": ["Our DFT code projects the states on free atoms' orbitals, made orthogonal by Löwdin's method, and our own script averages over energy, so counts and shares are approximate.", "A shell's centre is the mean energy of the middle 80% of its filled states, over all its element's atoms, and its marks are the means around their 10% and 90% points. Its count includes its share of the bonds, so a formally empty shell has one too.", "Energies are from the Fermi level, and states are counted down to −12 eV, or −17 for Sc 3d and Hf 5d. A shell may have gaps between its marks, so its centre is a mean and needn't be a level. Weight in a distant band can pull a mark far out, and the centre too.", "Densities of states are of both spins, and are converged to about 5%, except beside narrow peaks and in dips. Those at the Fermi level are averaged over about 0.1 eV, so beside a steep edge they take in its tail.", "The rest of the states lies in shells that aren't named, such as most elements' outer s, or in no orbital, as between the atoms. Most metals' empty p shells aren't projected on, so their neighbours' counts and shares take in part of that weight.", "The d shell of Sc is wide enough to take in part of the neighbours' states, so its weight in the filled states and at the Fermi level can be too high.", "These states are calculated without spin–orbit coupling, which would split Hf 5d."], "caution": "The crystal's structure or ground state is in some doubt; see the notes after the results.", "values": {"filled_shells": {"Sc 3d": {"electrons_per_atom": 2.0, "centre_eV": -2.23, "lower_mark_eV": -4.7, "upper_mark_eV": -0.4}, "Hf 5d": {"electrons_per_atom": 3.4, "centre_eV": -2.65, "lower_mark_eV": -5.2, "upper_mark_eV": -0.3}, "Cu 3d": {"electrons_per_atom": 9.7, "centre_eV": -3.48, "lower_mark_eV": -4.4, "upper_mark_eV": -2.6}}, "states_at_the_fermi_level_per_eV_per_atom": 0.3, "mean_states_per_eV_per_atom_in_ranges_from_the_fermi_level": {"−1.5 to 0 eV": 0.45, "−0.3 to 0 eV": 0.45, "0 to 0.3 eV": 0.21, "0 to 1.5 eV": 0.45}, "shares_at_the_fermi_level_percent": {"Hf 5d": 44, "Sc 3d": 17, "Cu 3d": 12, "the rest": 27}, "states_at_the_fermi_level_per_eV_per_atom_of_its_element": {"Sc 3d": 0.31, "Hf 5d": 0.8, "Cu 3d": 0.056}}, "structure": {"cell": {"a": 3.271, "c": 8.319}, "sites": [["Sc", "1a", 0, 0, 0], ["Hf", "1d", 0.5, 0.5, 0.5], ["Cu", "2g", 0, 0, 0.3244], ["Cu", "2h", 0.5, 0.5, 0.1752]], "relaxed_in": "r²SCAN", "starting_structure": "a calculated one from the Open Quantum Materials Database"}, "ground_state": {"method": "r²SCAN", "program": "our DFT code", "energy_above_hull_meV_per_atom": 17, "magnetic_order": "ferromagnetic", "kind_of_order_is_decided_in_this_method": false}, "notes_on_the_results": {"notes": ["Within 1.5 eV of the Fermi level the density of states, per eV and atom and averaged over about 0.1 eV, is highest (1.22) at the upper end of that range. Within 1.5 eV of the Fermi level it is lowest (0.18) at +0.20 eV.", "The remaining notes are on the crystal's structure and ground state.", "The magnetic order is undecided, since a rougher run with opposed spins, which are slight within the atomic spheres, ended near or below parallel spins and wasn't followed up. DFT often gives a metal weak moments that the real one lacks, so this one's may not be real."]}, "run_times": {"this_property": ["Our DFT code, r²SCAN single point with density of states (6 atoms, 605 k-points, 3,200-point k-mesh for the density of states, spin-polarised): 33 s on 16 vCPUs (AMD EPYC)."]}}